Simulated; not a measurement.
{"series": "XPS lines: B in place of the X (X is the site's own atom), at the dangling bond that H123 leaves in a stack of SiO₂ on Si(110), and in stacks of the same bonding, by the channel's share of Ge", "what_changes": "the channel's share of Ge. The atom with the hole differs too, as each member says", "about": "These values are gathered from the members' own records, and the series may have further members that aren't given here. A pair of members is compared in the methods that have both. The methods disagree on it if two put it in opposite orders, each by more than any stated margin, and it's otherwise too close to tell if one is within that margin. Signs are counted likewise. A percentage is null where the mean size is within the margin. Agreement between methods doesn't show that they're right.", "quantities": [{"quantity": "the added atom's B 1s binding energy from the valence edge of the first layer, in eV, with the defect in charge 0", "methods_and_checks": [{"for": ["0%: a dangling bond on Si, backed by two O and one Si, with B in place of the Si (built at H123 and Si122), 1.0 Å into the amorphous SiO₂ from interface 1: B232, added, with bonds to two O and one Si"], "about": "XPS binding energies by ΔSCF in VASP 6.6.1, with plane waves to 420 eV and PAW potentials, in the screened hybrid HSE06, the meta-GGA r²SCAN and the GGA PBEsol, each self-consistent. A binding energy is the total energy with one core electron taken from one atom, less the ground state's, with the atoms held. The valence electrons relax about the hole. The hole is spherical and has no spin, and the other core electrons are frozen, so there are no multiplets, spin–orbit splittings, satellites or widths. The structures were relaxed beforehand in our DFT code's HSE06. The runs have the one k-point (¼, ¼, ¼). The electron leaves the cell, and the hole's periodic images are removed by this study's own solution of Komsa and Pasquarello's model, with the layers' calculated optical permittivities. That leaves a lone hole at its nearest interface, with the thick layer on each side going on for ever, and with any layer of under 8.5 Å between them as it is. No layer has free carriers. The defect has the lowest form that a search found near its site, from starts that were built by rule or proposed by learned potentials. It's named as it was built, and its bonds show what it became. Only a few of the added and near atoms have a hole. Most near ones were picked for a bond to an added atom or for the largest change of their potential in our DFT code, so they aren't typical. Each charge has the spin that a search for lower electronic states found in our DFT code, and keeps it with the hole. Of the charges that stayed at the defect, those given are up to three that HSE06 has lowest as the Fermi level crosses the gap of Si, with the one at its top, and the neutral one of a bare O vacancy. None under −4 was tried, and those over +4 only for some impurities and added protons. The defect's own images are removed by that model too, with static permittivities, and its cell is lined up with the clean stack at the far atoms. Each binding energy is calculated as a difference from the same line in a gas, and put on an absolute scale by the measured B 1s at 202.85 eV in BF₃ (as given in Beach, Lawrence Berkeley Laboratory report LBL-19459, 1985). A shift uses no measured value. The valence edge of Si is its bulk's, at the layer's middle in the clean stack, in each functional's own bands, and a crystal's includes spin–orbit coupling. Its distance from this cell's last filled level is our DFT code's, with r²SCAN's for PBEsol. A measurement from the Fermi level is higher by that level's height over the edge. Against measurements, this study's HSE06 values (r²SCAN's at metals) were off on average by 0.32 eV (28.4%) in 55 shifts of atoms at interfaces or defects (with the right sign in 50 of the 51 of 0.3 eV or more), 0.33 eV (12.1%) in 16 shifts between layers (with the right sign in 16 of the 16 of 0.3 eV or more) and 0.42 eV (42% of a typical shift of 1 eV) in 38 lines counted from another element's or from a metal's Fermi level. Our marks are 25% with nine right signs in ten for each of the first two groups, and 0.5 eV for the third. By those, the first misses. Without GeO₂'s values, whose miss led us to change Ge's PAW file, the first group was 0.29 eV (26.6%) off, and the first misses. 49 more measured values have no calculated one. A measured peak's assignment to a bonding is itself often inferred, and some were measured on another shell, as Ga's and Ge's 3d. As a test of the frozen core, HSE06's shifts between gas molecules were set against all-electron ΔSCF in PySCF: B 1s was, in one shift, 0.33 eV (7%) too large. Each value is one atom's, in one small model, and atoms of one bonding differ by a few tenths of an eV in a glass. The core is frozen but for the hole."}, {"for": ["25%: a dangling bond on Si, backed by two O and one Si, with B in place of the Si (built at H123 and Si122), 1.1 Å into the amorphous SiO₂ from interface 1: B232, added, with bonds to two O and one Si"], "about": "XPS binding energies by ΔSCF in VASP 6.6.1, with plane waves to 420 eV and PAW potentials, in the screened hybrid HSE06, the meta-GGA r²SCAN and the GGA PBEsol, each self-consistent. A binding energy is the total energy with one core electron taken from one atom, less the ground state's, with the atoms held. The valence electrons relax about the hole. The hole is spherical and has no spin, and the other core electrons are frozen, so there are no multiplets, spin–orbit splittings, satellites or widths. The structures were relaxed beforehand in our DFT code's HSE06. The runs have the one k-point (¼, ¼, ¼). The electron leaves the cell, and the hole's periodic images are removed by this study's own solution of Komsa and Pasquarello's model, with the layers' calculated optical permittivities. That leaves a lone hole at its nearest interface, with the thick layer on each side going on for ever, and with any layer of under 8.5 Å between them as it is. No layer has free carriers. The defect has the lowest form that a search found near its site, from starts that were built by rule or proposed by learned potentials. It's named as it was built, and its bonds show what it became. Only a few of the added and near atoms have a hole. Most near ones were picked for a bond to an added atom or for the largest change of their potential in our DFT code, so they aren't typical. Each charge has the spin that a search for lower electronic states found in our DFT code, and keeps it with the hole. Of the charges that stayed at the defect, those given are up to three that HSE06 has lowest as the Fermi level crosses the gap of Si₀.₇₅Ge₀.₂₅, with the one at its top, and the neutral one of a bare O vacancy. None under −4 was tried, and those over +4 only for some impurities and added protons. The defect's own images are removed by that model too, with static permittivities, and its cell is lined up with the clean stack at the far atoms. Each binding energy is calculated as a difference from the same line in a gas, and put on an absolute scale by the measured B 1s at 202.85 eV in BF₃ (as given in Beach, Lawrence Berkeley Laboratory report LBL-19459, 1985). A shift uses no measured value. The valence edge of Si₀.₇₅Ge₀.₂₅ is its bulk's, at the layer's middle in the clean stack, in each functional's own bands, and a crystal's includes spin–orbit coupling. Its distance from this cell's last filled level is our DFT code's, with r²SCAN's for PBEsol. A measurement from the Fermi level is higher by that level's height over the edge. Against measurements, this study's HSE06 values (r²SCAN's at metals) were off on average by 0.32 eV (28.4%) in 55 shifts of atoms at interfaces or defects (with the right sign in 50 of the 51 of 0.3 eV or more), 0.33 eV (12.1%) in 16 shifts between layers (with the right sign in 16 of the 16 of 0.3 eV or more) and 0.42 eV (42% of a typical shift of 1 eV) in 38 lines counted from another element's or from a metal's Fermi level. Our marks are 25% with nine right signs in ten for each of the first two groups, and 0.5 eV for the third. By those, the first misses. Without GeO₂'s values, whose miss led us to change Ge's PAW file, the first group was 0.29 eV (26.6%) off, and the first misses. 49 more measured values have no calculated one. A measured peak's assignment to a bonding is itself often inferred, and some were measured on another shell, as Ga's and Ge's 3d. As a test of the frozen core, HSE06's shifts between gas molecules were set against all-electron ΔSCF in PySCF: B 1s was, in one shift, 0.33 eV (7%) too large. Each value is one atom's, in one small model, and atoms of one bonding differ by a few tenths of an eV in a glass. The core is frozen but for the hole."}], "members": [{"member": "0%: a dangling bond on Si, backed by two O and one Si, with B in place of the Si (built at H123 and Si122), 1.0 Å into the amorphous SiO₂ from interface 1: B232, added, with bonds to two O and one Si", "HSE06": 191.04, "r²SCAN": 191.2}, {"member": "25%: a dangling bond on Si, backed by two O and one Si, with B in place of the Si (built at H123 and Si122), 1.1 Å into the amorphous SiO₂ from interface 1: B232, added, with bonds to two O and one Si", "HSE06": 191.27, "r²SCAN": 191.38}], "agreement": {"margin": 0.1, "r²SCAN against HSE06": {"on_each_member's_sign": {"agree": 2, "disagree": 0}, "on_each_pair's_order": {"agree": 1, "disagree": 0}, "mean_difference": 0.135, "mean_absolute_difference_as_percent_of_the_mean_size": 0.1, "mean_absolute_difference_in_changes_between_members_as_percent_of_their_mean_size": 21.7}}}, {"quantity": "the change that the defect makes in an atom's O 1s binding energy, in eV, with the defect in charge 0", "methods_and_checks": [{"for": ["0%: a dangling bond on Si, backed by two O and one Si, with B in place of the Si (built at H123 and Si122), 1.0 Å into the amorphous SiO₂ from interface 1: O228, bonded to the added B, with bonds to one B and one Si"], "about": "XPS binding energies by ΔSCF in VASP 6.6.1, with plane waves to 420 eV and PAW potentials, in the screened hybrid HSE06, the meta-GGA r²SCAN and the GGA PBEsol, each self-consistent. A binding energy is the total energy with one core electron taken from one atom, less the ground state's, with the atoms held. The valence electrons relax about the hole. The hole is spherical and has no spin, and the other core electrons are frozen, so there are no multiplets, spin–orbit splittings, satellites or widths. The structures were relaxed beforehand in our DFT code's HSE06. The runs have the one k-point (¼, ¼, ¼). The electron leaves the cell, and the hole's periodic images are removed by this study's own solution of Komsa and Pasquarello's model, with the layers' calculated optical permittivities. That leaves a lone hole at its nearest interface, with the thick layer on each side going on for ever, and with any layer of under 8.5 Å between them as it is. No layer has free carriers. The defect has the lowest form that a search found near its site, from starts that were built by rule or proposed by learned potentials. It's named as it was built, and its bonds show what it became. Only a few of the added and near atoms have a hole. Most near ones were picked for a bond to an added atom or for the largest change of their potential in our DFT code, so they aren't typical. Each charge has the spin that a search for lower electronic states found in our DFT code, and keeps it with the hole. Of the charges that stayed at the defect, those given are up to three that HSE06 has lowest as the Fermi level crosses the gap of Si, with the one at its top, and the neutral one of a bare O vacancy. None under −4 was tried, and those over +4 only for some impurities and added protons. The defect's own images are removed by that model too, with static permittivities, and its cell is lined up with the clean stack at the far atoms. Each binding energy is calculated as a difference from the same line in a gas, and put on an absolute scale by the measured O 1s at 539.9 eV in H₂O (as given in Huang, J. Chem. Theory Comput., 20, 7990, 2024). A shift uses no measured value. The valence edge of Si is its bulk's, at the layer's middle in the clean stack, in each functional's own bands, and a crystal's includes spin–orbit coupling. Its distance from this cell's last filled level is our DFT code's, with r²SCAN's for PBEsol. A measurement from the Fermi level is higher by that level's height over the edge. Against measurements, this study's HSE06 values (r²SCAN's at metals) were off on average by 0.32 eV (28.4%) in 55 shifts of atoms at interfaces or defects (with the right sign in 50 of the 51 of 0.3 eV or more), 0.33 eV (12.1%) in 16 shifts between layers (with the right sign in 16 of the 16 of 0.3 eV or more) and 0.42 eV (42% of a typical shift of 1 eV) in 38 lines counted from another element's or from a metal's Fermi level. Our marks are 25% with nine right signs in ten for each of the first two groups, and 0.5 eV for the third. By those, the first misses. Without GeO₂'s values, whose miss led us to change Ge's PAW file, the first group was 0.29 eV (26.6%) off, and the first misses. 49 more measured values have no calculated one. A measured peak's assignment to a bonding is itself often inferred, and some were measured on another shell, as Ga's and Ge's 3d. Of the shifts in the first two groups, O's 12 were 0.50 eV (32.1%) off. As a test of the frozen core, HSE06's shifts between gas molecules were set against all-electron ΔSCF in PySCF: O 1s was, on average over 15 shifts, 0.02 eV (1%) off. Each value is one atom's, in one small model, and atoms of one bonding differ by a few tenths of an eV in a glass. The core is frozen but for the hole."}, {"for": ["25%: a dangling bond on Si, backed by two O and one Si, with B in place of the Si (built at H123 and Si122), 1.1 Å into the amorphous SiO₂ from interface 1: O228, bonded to the added B, with bonds to one B and one Si"], "about": "XPS binding energies by ΔSCF in VASP 6.6.1, with plane waves to 420 eV and PAW potentials, in the screened hybrid HSE06, the meta-GGA r²SCAN and the GGA PBEsol, each self-consistent. A binding energy is the total energy with one core electron taken from one atom, less the ground state's, with the atoms held. The valence electrons relax about the hole. The hole is spherical and has no spin, and the other core electrons are frozen, so there are no multiplets, spin–orbit splittings, satellites or widths. The structures were relaxed beforehand in our DFT code's HSE06. The runs have the one k-point (¼, ¼, ¼). The electron leaves the cell, and the hole's periodic images are removed by this study's own solution of Komsa and Pasquarello's model, with the layers' calculated optical permittivities. That leaves a lone hole at its nearest interface, with the thick layer on each side going on for ever, and with any layer of under 8.5 Å between them as it is. No layer has free carriers. The defect has the lowest form that a search found near its site, from starts that were built by rule or proposed by learned potentials. It's named as it was built, and its bonds show what it became. Only a few of the added and near atoms have a hole. Most near ones were picked for a bond to an added atom or for the largest change of their potential in our DFT code, so they aren't typical. Each charge has the spin that a search for lower electronic states found in our DFT code, and keeps it with the hole. Of the charges that stayed at the defect, those given are up to three that HSE06 has lowest as the Fermi level crosses the gap of Si₀.₇₅Ge₀.₂₅, with the one at its top, and the neutral one of a bare O vacancy. None under −4 was tried, and those over +4 only for some impurities and added protons. The defect's own images are removed by that model too, with static permittivities, and its cell is lined up with the clean stack at the far atoms. Each binding energy is calculated as a difference from the same line in a gas, and put on an absolute scale by the measured O 1s at 539.9 eV in H₂O (as given in Huang, J. Chem. Theory Comput., 20, 7990, 2024). A shift uses no measured value. The valence edge of Si₀.₇₅Ge₀.₂₅ is its bulk's, at the layer's middle in the clean stack, in each functional's own bands, and a crystal's includes spin–orbit coupling. Its distance from this cell's last filled level is our DFT code's, with r²SCAN's for PBEsol. A measurement from the Fermi level is higher by that level's height over the edge. Against measurements, this study's HSE06 values (r²SCAN's at metals) were off on average by 0.32 eV (28.4%) in 55 shifts of atoms at interfaces or defects (with the right sign in 50 of the 51 of 0.3 eV or more), 0.33 eV (12.1%) in 16 shifts between layers (with the right sign in 16 of the 16 of 0.3 eV or more) and 0.42 eV (42% of a typical shift of 1 eV) in 38 lines counted from another element's or from a metal's Fermi level. Our marks are 25% with nine right signs in ten for each of the first two groups, and 0.5 eV for the third. By those, the first misses. Without GeO₂'s values, whose miss led us to change Ge's PAW file, the first group was 0.29 eV (26.6%) off, and the first misses. 49 more measured values have no calculated one. A measured peak's assignment to a bonding is itself often inferred, and some were measured on another shell, as Ga's and Ge's 3d. Of the shifts in the first two groups, O's 12 were 0.50 eV (32.1%) off. As a test of the frozen core, HSE06's shifts between gas molecules were set against all-electron ΔSCF in PySCF: O 1s was, on average over 15 shifts, 0.02 eV (1%) off. Each value is one atom's, in one small model, and atoms of one bonding differ by a few tenths of an eV in a glass. The core is frozen but for the hole."}], "members": [{"member": "0%: a dangling bond on Si, backed by two O and one Si, with B in place of the Si (built at H123 and Si122), 1.0 Å into the amorphous SiO₂ from interface 1: O228, bonded to the added B, with bonds to one B and one Si", "HSE06": 0.36, "r²SCAN": 0.33, "PBEsol": 0.36}, {"member": "25%: a dangling bond on Si, backed by two O and one Si, with B in place of the Si (built at H123 and Si122), 1.1 Å into the amorphous SiO₂ from interface 1: O228, bonded to the added B, with bonds to one B and one Si", "HSE06": 0.36, "r²SCAN": 0.33, "PBEsol": 0.36}], "agreement": {"margin": 0.1, "all methods": {"on_each_member's_sign": {"agree": 2, "disagree": 0}, "on_each_pair's_order": {"agree": 0, "disagree": 0, "too_close_to_tell": 1}}, "r²SCAN against HSE06": {"on_each_member's_sign": {"agree": 2, "disagree": 0}, "on_each_pair's_order": {"agree": 0, "disagree": 0, "too_close_to_tell": 1}, "mean_difference": -0.03, "mean_absolute_difference_as_percent_of_the_mean_size": 8.3, "mean_absolute_difference_in_changes_between_members_as_percent_of_their_mean_size": null}, "PBEsol against HSE06": {"on_each_member's_sign": {"agree": 2, "disagree": 0}, "on_each_pair's_order": {"agree": 0, "disagree": 0, "too_close_to_tell": 1}, "mean_difference": 0.0, "mean_absolute_difference_as_percent_of_the_mean_size": 0.0, "mean_absolute_difference_in_changes_between_members_as_percent_of_their_mean_size": null}}}, {"quantity": "the change that the defect makes in an atom's Si 2p binding energy, in eV, with the defect in charge 0", "methods_and_checks": [{"for": ["0%: a dangling bond on Si, backed by two O and one Si, with B in place of the Si (built at H123 and Si122), 1.0 Å into the amorphous SiO₂ from interface 1: Si113, bonded to the added B, with bonds to three Si and one B"], "about": "XPS binding energies by ΔSCF in VASP 6.6.1, with plane waves to 420 eV and PAW potentials, in the screened hybrid HSE06, the meta-GGA r²SCAN and the GGA PBEsol, each self-consistent. A binding energy is the total energy with one core electron taken from one atom, less the ground state's, with the atoms held. The valence electrons relax about the hole. The hole is spherical and has no spin, and the other core electrons are frozen, so there are no multiplets, spin–orbit splittings, satellites or widths. The structures were relaxed beforehand in our DFT code's HSE06. The runs have the one k-point (¼, ¼, ¼). The electron leaves the cell, and the hole's periodic images are removed by this study's own solution of Komsa and Pasquarello's model, with the layers' calculated optical permittivities. That leaves a lone hole at its nearest interface, with the thick layer on each side going on for ever, and with any layer of under 8.5 Å between them as it is. No layer has free carriers. The defect has the lowest form that a search found near its site, from starts that were built by rule or proposed by learned potentials. It's named as it was built, and its bonds show what it became. Only a few of the added and near atoms have a hole. Most near ones were picked for a bond to an added atom or for the largest change of their potential in our DFT code, so they aren't typical. Each charge has the spin that a search for lower electronic states found in our DFT code, and keeps it with the hole. Of the charges that stayed at the defect, those given are up to three that HSE06 has lowest as the Fermi level crosses the gap of Si, with the one at its top, and the neutral one of a bare O vacancy. None under −4 was tried, and those over +4 only for some impurities and added protons. The defect's own images are removed by that model too, with static permittivities, and its cell is lined up with the clean stack at the far atoms. Each binding energy is calculated as a difference from the same line in a gas, and put on an absolute scale by the measured Si 2p at 107.3 eV in SiH₄ (as given in Ozaki, arXiv:1607.05544, 2016). A shift uses no measured value. The valence edge of Si is its bulk's, at the layer's middle in the clean stack, in each functional's own bands, and a crystal's includes spin–orbit coupling. Its distance from this cell's last filled level is our DFT code's, with r²SCAN's for PBEsol. A measurement from the Fermi level is higher by that level's height over the edge. Against measurements, this study's HSE06 values (r²SCAN's at metals) were off on average by 0.32 eV (28.4%) in 55 shifts of atoms at interfaces or defects (with the right sign in 50 of the 51 of 0.3 eV or more), 0.33 eV (12.1%) in 16 shifts between layers (with the right sign in 16 of the 16 of 0.3 eV or more) and 0.42 eV (42% of a typical shift of 1 eV) in 38 lines counted from another element's or from a metal's Fermi level. Our marks are 25% with nine right signs in ten for each of the first two groups, and 0.5 eV for the third. By those, the first misses. Without GeO₂'s values, whose miss led us to change Ge's PAW file, the first group was 0.29 eV (26.6%) off, and the first misses. 49 more measured values have no calculated one. A measured peak's assignment to a bonding is itself often inferred, and some were measured on another shell, as Ga's and Ge's 3d. Of the shifts in the first two groups, Si's 36 were 0.20 eV (10.8%) off. As a test of the frozen core, HSE06's shifts between gas molecules were set against all-electron ΔSCF in PySCF: Si 2p was, on average over 5 shifts, 0.26 eV (12%) too large. Each value is one atom's, in one small model, and atoms of one bonding differ by a few tenths of an eV in a glass. The core is frozen but for the hole."}, {"for": ["25%: a dangling bond on Si, backed by two O and one Si, with B in place of the Si (built at H123 and Si122), 1.1 Å into the amorphous SiO₂ from interface 1: Si113, bonded to the added B, with bonds to two Si, one B and one Ge"], "about": "XPS binding energies by ΔSCF in VASP 6.6.1, with plane waves to 420 eV and PAW potentials, in the screened hybrid HSE06, the meta-GGA r²SCAN and the GGA PBEsol, each self-consistent. A binding energy is the total energy with one core electron taken from one atom, less the ground state's, with the atoms held. The valence electrons relax about the hole. The hole is spherical and has no spin, and the other core electrons are frozen, so there are no multiplets, spin–orbit splittings, satellites or widths. The structures were relaxed beforehand in our DFT code's HSE06. The runs have the one k-point (¼, ¼, ¼). The electron leaves the cell, and the hole's periodic images are removed by this study's own solution of Komsa and Pasquarello's model, with the layers' calculated optical permittivities. That leaves a lone hole at its nearest interface, with the thick layer on each side going on for ever, and with any layer of under 8.5 Å between them as it is. No layer has free carriers. The defect has the lowest form that a search found near its site, from starts that were built by rule or proposed by learned potentials. It's named as it was built, and its bonds show what it became. Only a few of the added and near atoms have a hole. Most near ones were picked for a bond to an added atom or for the largest change of their potential in our DFT code, so they aren't typical. Each charge has the spin that a search for lower electronic states found in our DFT code, and keeps it with the hole. Of the charges that stayed at the defect, those given are up to three that HSE06 has lowest as the Fermi level crosses the gap of Si₀.₇₅Ge₀.₂₅, with the one at its top, and the neutral one of a bare O vacancy. None under −4 was tried, and those over +4 only for some impurities and added protons. The defect's own images are removed by that model too, with static permittivities, and its cell is lined up with the clean stack at the far atoms. Each binding energy is calculated as a difference from the same line in a gas, and put on an absolute scale by the measured Si 2p at 107.3 eV in SiH₄ (as given in Ozaki, arXiv:1607.05544, 2016). A shift uses no measured value. The valence edge of Si₀.₇₅Ge₀.₂₅ is its bulk's, at the layer's middle in the clean stack, in each functional's own bands, and a crystal's includes spin–orbit coupling. Its distance from this cell's last filled level is our DFT code's, with r²SCAN's for PBEsol. A measurement from the Fermi level is higher by that level's height over the edge. Against measurements, this study's HSE06 values (r²SCAN's at metals) were off on average by 0.32 eV (28.4%) in 55 shifts of atoms at interfaces or defects (with the right sign in 50 of the 51 of 0.3 eV or more), 0.33 eV (12.1%) in 16 shifts between layers (with the right sign in 16 of the 16 of 0.3 eV or more) and 0.42 eV (42% of a typical shift of 1 eV) in 38 lines counted from another element's or from a metal's Fermi level. Our marks are 25% with nine right signs in ten for each of the first two groups, and 0.5 eV for the third. By those, the first misses. Without GeO₂'s values, whose miss led us to change Ge's PAW file, the first group was 0.29 eV (26.6%) off, and the first misses. 49 more measured values have no calculated one. A measured peak's assignment to a bonding is itself often inferred, and some were measured on another shell, as Ga's and Ge's 3d. Of the shifts in the first two groups, Si's 36 were 0.20 eV (10.8%) off. As a test of the frozen core, HSE06's shifts between gas molecules were set against all-electron ΔSCF in PySCF: Si 2p was, on average over 5 shifts, 0.26 eV (12%) too large. Each value is one atom's, in one small model, and atoms of one bonding differ by a few tenths of an eV in a glass. The core is frozen but for the hole."}], "members": [{"member": "0%: a dangling bond on Si, backed by two O and one Si, with B in place of the Si (built at H123 and Si122), 1.0 Å into the amorphous SiO₂ from interface 1: Si113, bonded to the added B, with bonds to three Si and one B", "HSE06": 0.07, "r²SCAN": 0.07, "PBEsol": 0.06}, {"member": "25%: a dangling bond on Si, backed by two O and one Si, with B in place of the Si (built at H123 and Si122), 1.1 Å into the amorphous SiO₂ from interface 1: Si113, bonded to the added B, with bonds to two Si, one B and one Ge", "HSE06": 0.07, "r²SCAN": 0.07, "PBEsol": 0.06}], "agreement": {"margin": 0.1, "all methods": {"on_each_member's_sign": {"agree": 0, "disagree": 0, "too_close_to_tell": 2}, "on_each_pair's_order": {"agree": 0, "disagree": 0, "too_close_to_tell": 1}}, "r²SCAN against HSE06": {"on_each_member's_sign": {"agree": 0, "disagree": 0, "too_close_to_tell": 2}, "on_each_pair's_order": {"agree": 0, "disagree": 0, "too_close_to_tell": 1}, "mean_difference": 0.0, "mean_absolute_difference_as_percent_of_the_mean_size": null, "mean_absolute_difference_in_changes_between_members_as_percent_of_their_mean_size": null}, "PBEsol against HSE06": {"on_each_member's_sign": {"agree": 0, "disagree": 0, "too_close_to_tell": 2}, "on_each_pair's_order": {"agree": 0, "disagree": 0, "too_close_to_tell": 1}, "mean_difference": -0.01, "mean_absolute_difference_as_percent_of_the_mean_size": null, "mean_absolute_difference_in_changes_between_members_as_percent_of_their_mean_size": null}}}]}